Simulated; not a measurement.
{"formula": "LiCm(CO3)2", "space_group": "C2/c", "property": "electric field gradients and quadrupole couplings", "method": {"name": "r²SCAN", "program": "dft", "known_error": "In our tests on 74 crystals, none a known magnet or with a U, 83 quadrupole couplings lay typically 10% from the measured ones, but small ones can be far off, and in four salts with nearly degenerate d orbitals Fe's Mössbauer splittings were mostly 1.6 to 3 times too large."}, "notes": ["The gradients are for atoms at rest. Vzz is the tensor's principal value of largest size. A coupling is the size of eQVzz/h, for the isotope's tabulated quadrupole moment Q (Stone, IAEA, INDC(NDS)-0833, 2021). A site's number counts its element's sites in the structure's order.", "Spin–orbit coupling is left out, which can move the gradients at and beside Cm. In our tests it moved some heavy elements' by next to nothing, and Bi's in Bi₂Se₃ by over half.", "The gradients are those of the magnetic state, whose order, uneven filling of the orbitals or slight distortion can give a site a gradient or an asymmetry that the structure's symmetry forbids. Where it makes a site's atoms differ, the largest is given. An NQR line leaves out the hyperfine field of that order, which would split it.", "The remaining notes are on the crystal's structure and ground state.", "Nearly all the compounds of Cm from which the hull is built are copies of like elements' compounds, so a missing competing phase is likelier than usual.", "The gap in r²SCAN is typically 20 to 30% too narrow, by our tests.", "With spin–orbit coupling a gap in r²SCAN is usually too narrow, so it needn't be nearer the real one than the gap without.", "r²SCAN can choose the wrong magnetic order, or give one to a crystal that really has none."], "caution": "Some of these results are doubtful; see the notes after them.", "values": {"sites": {"Li": {"Vzz_1e21_V_per_m2": -0.122, "asymmetry": 0.3, "Vzz_axis": "at 25° to its shortest bond (to O)", "isotope": "7Li", "quadrupole_coupling_size_MHz": 0.118, "highest_NQR_line_MHz": 0.06}, "Cm": {"Vzz_1e21_V_per_m2": null}, "C": {"Vzz_1e21_V_per_m2": 3.06, "asymmetry": 0.05}, "O1": {"Vzz_1e21_V_per_m2": 12.5, "asymmetry": 1.0, "isotope": "17O", "quadrupole_coupling_size_MHz": 7.73, "highest_NQR_line_MHz": 2.05}, "O2": {"Vzz_1e21_V_per_m2": 12.0, "asymmetry": 0.75, "isotope": "17O", "quadrupole_coupling_size_MHz": 7.4, "highest_NQR_line_MHz": 2.04}, "O3": {"Vzz_1e21_V_per_m2": 11.7, "asymmetry": 0.74, "isotope": "17O", "quadrupole_coupling_size_MHz": 7.23, "highest_NQR_line_MHz": 2.0}}}, "structure": {"cell": {"a": 9.976, "b": 7.76, "c": 6.783, "beta": 124.57}, "sites": [["Li", "4e", 0, 0.2455, 0.25], ["Cm", "4e", 0, 0.8042, 0.25], ["C", "8f", 0.2304, 0.4459, 0.6292], ["O", "8f", 0.1201, 0.3326, 0.5598], ["O", "8f", 0.1204, 0.0814, 0.1924], ["O", "8f", 0.2017, 0.4092, 0.022]], "relaxed_in": "r²SCAN", "starting_structure": "a guess, made by putting other elements into another crystal's structure, with its cell estimated from like compounds, by learned potentials and a fit to DFT's volumes"}, "ground_state": {"method": "r²SCAN", "program": "dft", "energy_above_hull_meV_per_atom": 0, "magnetic_order": "ferromagnetic", "kind_of_order_is_decided_in_this_method": false}, "notes_on_the_results": {"notes": ["In 10²¹ V/m², Vzz comes out as −16.2 (asymmetry 0.74) at Cm. That isn't given as a value, since the f shell may be partly filled, and this calculation can't be relied on for which of its orbitals are filled.", "Where the asymmetry is near 1, Vzz's sign and axis say little.", "The remaining notes are on the crystal's structure and ground state.", "The magnetic order is undecided, since the lowest states are too close to rank with confidence.", "The gap depends on the order: in r²SCAN and on the same k-points, another state, with opposed spins and no net moment, has a gap that is 0.21 eV wider."]}, "run_times": {"this_property": ["r²SCAN single point with electric field gradients (20 atoms, 192 k-points, spin-polarised): 39 s on 16 vCPUs (Intel Xeon)."]}}